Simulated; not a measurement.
{"formula": "NaNpTaO6", "space_group": "P-31c", "property": "band gap", "method": {"name": "HSE06, without phonons or spin–orbit coupling", "program": "dft", "known_error": "We have no test on such magnets, and in our tests on four magnetic dioxides of actinides HSE06 missed the measured gap by 0.3 eV on average."}, "notes": ["The least direct gap is taken within one spin.", "Spin–orbit coupling, which is left out, splits a partly filled f shell, and may change this gap markedly.", "The remaining notes are on the crystal's structure and ground state.", "A partly filled 5f shell has several states in r²SCAN, and a calculation can end in one that is up to 0.1 eV per atom above the lowest, with another gap and another ranking of the magnetic orders.", "The ground state's moments on neptunium are the spins alone, without the orbital moments that spin–orbit coupling brings. The real moments on neptunium, and their order, may be quite different, or they may vanish.", "r²SCAN puts the filled 5f levels of neptunium too high and the empty ones too low, so the real gap may be much wider than r²SCAN's, as it was by 1.5 to 2 eV in our tests of three dioxides.", "r²SCAN can choose the wrong magnetic order, or give one to a crystal that really has none."], "caution": "The crystal's structure or ground state is in some doubt; see the notes after the results.", "structure": {"cell": {"a": 5.49, "c": 9.861}, "sites": [["Na", "2b", 0, 0, 0], ["Np", "2c", "1/3", "2/3", 0.25], ["Ta", "2d", "2/3", "1/3", 0.25], ["O", "12i", 0.0098, 0.378, 0.6428]], "relaxed_in": "r²SCAN", "starting_structure": "a calculated one from the Alexandria database"}, "values": {"band_gap_eV": 3.57, "gap_type": "indirect", "valence_top_at": "Γ", "conduction_bottom_at": "M", "least_direct_gap_eV": 3.78, "least_direct_gap_at": "Γ", "band_gap_with_spin_orbit_eV": null}, "ground_state": {"method": "r²SCAN", "program": "dft", "energy_above_hull_meV_per_atom": 81, "band_gap_eV": 1.93, "band_gap_with_spin_orbit_eV": 1.7, "magnetic_order": "ferromagnetic", "kind_of_order_is_decided_in_this_method": false}, "notes_on_the_results": {"notes": ["Both edges belong to the majority spin.", "HSE06 with spin–orbit coupling isn't set up here for magnets. The change that the coupling makes in r²SCAN would leave a gap of 3.34 eV, but what it does to this partly filled shell there needn't hold in HSE06.", "The remaining notes are on the crystal's structure and ground state.", "The magnetic order is undecided, since the lowest states are too close to rank with confidence."]}, "run_times": {"this_property": ["HSE06 single point with band energies, 2 runs (18 atoms, 48 k-points, bands at 3 k-points, spin-polarised): 2.4 to 2.9 min each on 16 vCPUs (Intel Xeon).", "PBEsol+U single point, 2 runs (18 atoms, 12 k-points, spin-polarised): 10 to 13 s each on 4 vCPUs (Intel Xeon).", "PBEsol+U search for the lowest filling of the orbitals (18 atoms, 12 k-points, spin-polarised, light settings): 2.0 min on 4 vCPUs (Intel Xeon).", "Together these used 94 vCPU-minutes."]}}